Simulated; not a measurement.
{"formula": "Cs2Cu2Sb2Se5", "space_group": "P-1", "property": "spin–orbit splittings at the band edges", "method": {"name": "r²SCAN with spin–orbit coupling", "program": "dft", "known_error": "In our tests on 11 semiconductors with no atom heavier than tellurium, r²SCAN's split-off energies were typically 5% under the measured ones (in Carrier and Wei, arXiv:cond-mat/0403409), while its gaps are usually too narrow, and its spin splittings have had only one test against measurement (Sakano et al., arXiv:1205.3005)."}, "notes": ["The bands, and so the gap, were made self-consistent with spin–orbit coupling, with no atom moved.", "The crystal has an inversion, which with time reversal keeps every level twofold, so no band's spins are split.", "Coordinates of k are in the reciprocal axes of the conventional cell.", "The remaining notes are on the crystal's structure and ground state.", "r²SCAN+rVV10 puts Cu's and Ag's filled d levels too high, so such a compound's gap is typically 0.6 to 1.1 eV too narrow, and can close."], "values": {"r²SCAN_gap_without_the_coupling_eV": 0.97, "r²SCAN_gap_with_the_coupling_eV": 0.95, "valence_top_at": "zone-boundary point k = (0, 0, 0.5)", "conduction_bottom_at": "near k = (0.12, 0.03, 0.22)", "valence_spin_splitting_meV": 0, "valence_spin_splitting_coefficient_α_eV_Å": 0, "conduction_spin_splitting_meV": 0, "conduction_spin_splitting_coefficient_α_eV_Å": 0}, "structure": {"cell": {"a": 7.589, "b": 8.762, "c": 10.285, "alpha": 91.85, "beta": 92.28, "gamma": 103.56}, "sites": [["Cs", "2i", 0.2354, 0.4467, 0.386], ["Cs", "2i", 0.2366, 0.302, 0.9041], ["Cu", "2i", 0.0947, 0.9913, 0.6094], ["Cu", "2i", 0.3734, 0.8691, 0.5719], ["Sb", "2i", 0.3006, 0.856, 0.8813], ["Sb", "2i", 0.3187, 0.9215, 0.2617], ["Se", "2i", 0.0161, 0.1154, 0.1862], ["Se", "2i", 0.0718, 0.8001, 0.4221], ["Se", "2i", 0.2434, 0.6793, 0.0872], ["Se", "2i", 0.3498, 0.6538, 0.7149], ["Se", "2i", 0.4155, 0.16, 0.6092]], "relaxed_in": "r²SCAN+rVV10", "starting_structure": "a measured one from the Crystallography Open Database"}, "ground_state": {"method": "r²SCAN+rVV10", "program": "dft", "energy_above_hull_meV_per_atom": 6, "magnetic_order": "none"}, "notes_on_the_results": {"notes": ["Without the coupling, neither edge is a threefold level that lies clear of the other bands, so no split-off energy is given."]}, "run_times": {"this_property": ["r²SCAN single point (22 atoms, 18 k-points): 25 s on 4 vCPUs (AMD EPYC).", "r²SCAN single point (22 atoms, 72 k-points): 27 s on 16 vCPUs (AMD EPYC).", "r²SCAN single point with band energies, 3 runs (22 atoms, 36 k-points): from 22 s (bands at 15 k-points) to 63 s (bands at 132 k-points) on 16 vCPUs (AMD EPYC), summing to 1.9 min.", "r²SCAN+SOC single point with band energies (22 atoms, 24 k-points, with a search for the band edges over many further k-points): 55 s on 16 vCPUs (AMD EPYC).", "Together these used 54 vCPU-minutes."]}}